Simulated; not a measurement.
{"film": "amorphous In–Ga–Zn oxide (In:Ga:Zn = 2:3:1)", "atoms_in_a_cell": {"In": 24, "Ga": 36, "Zn": 12, "O": 102}, "method": "Plane-wave PAW calculations in our DFT code, on periodic amorphous cells of about 72 metal atoms, which a learned potential quenched and r²SCAN relaxed. The other methods are single points there, and the nuclei are at rest. DD-PBE0 has 1/ε∞ of exact exchange, and HISS is a double range-separated hybrid. DD-RSH-CAM has Thomas and Fermi's range here, counting the d shells, which isn't fitted to ε(q) as the published method's is. In the gaps that share is 0.282 and that range 1.29 Å⁻¹, while for ε∞ DD-PBE0's share is 1.11 over r²SCAN's ε∞ of the cell. The structures are from the one k-point (¼, ¼, ¼), and the levels and masses from a 2×2×2 mesh that includes Γ. Permittivities are by perturbation theory, with the field on a shifted 2×2×2 mesh. The middle of the smooth cutoff is at 540 eV, or 510 in the hybrids and 570 in TASK, and the ageing's trials were at 330.", "film's_making": "The film is modelled by 8 cubic, periodic and stoichiometric cells of 174 atoms, with no surface and no hydrogen of their own. A learned potential cooled each from a melt, at 10 K/ps from 1,900 to 700 K, at no pressure. r²SCAN relaxed the cells to zero pressure, though a cube keeps a shear stress of about 1 GPa, and aged them: it put a vacancy (neutral, and +2) or a proton at each O, or a hydride beside each metal atom, relaxed, undid that and relaxed again, and kept any form that was over 0.04 eV lower with no O–O or metal–metal bond. A wider search can still find lower ones. A sputtered or ALD film isn't made so, and its structure may differ.", "definitions": "The gap is from the highest filled level to the lowest empty one. The former is a localised tail state, so it isn't a Tauc gap. An edge's zero is the electrostatic potential within 0.5 Å of the O nuclei, less the free atom's, as a mean. It depends on the PAW datasets, so only changes between films in one method mean anything. Those aren't band offsets, since the zero moves with O's neighbours, as a core level does. The mass is the mean of three at the conduction band's minimum, with no carriers. The ions' part is harmonic and at fixed strain, and one soft mode can raise it greatly, so a film's is its cells' median. A metal atom is bonded to each O within 2.65 Å for In, 2.4 for Ga and 2.5 for Zn. The number of atoms that a state is spread over is the inverse of the sum of their shares' squares. Bragg strength is the mean of the three largest |⟨exp(ik·r)⟩|², and crystal-like atoms are counted by Steinhardt's q₆, each for the more ordered of the cations and the anions. A cell that passed 0.35 or 25% was dropped.", "known_errors": "In one cell of InGaZnO₄, Γ alone gave gaps within 0.05 eV (1.1%) of this mesh's in r²SCAN, TASK, HSE06, PBE0, DD-RSH-CAM and G₀W₀, and finer meshes raised r²SCAN's ε∞ by 0.4%. G₀W₀'s gap there, at Γ, was 21% wider from HSE06 than from r²SCAN. Before any ageing, eight cells of InGaZnO₄ that were three times as large had mean gaps at Γ 11 ± 4% narrower in r²SCAN and 7 ± 2% in HSE06 than eight of this size (with standard errors). So the gap isn't converged in size, probably since a larger cell holds a deeper tail state. In r²SCAN those cells were 1.3 ± 0.8% denser, and their mean bonds 0.1 to 0.2% longer. For ten cells drawn at random across the films, r²SCAN in VASP (at 600 eV, with its own PAW datasets) gave gaps at Γ 1.2 to 2.7% narrower than our DFT code's, and pressures of 0.8 to 1.1 GPa, which our DFT code's stiffnesses turn into 0.8 to 1.2% more volume. With harder datasets, at 750 eV and Γ alone, one of them had −0.6 GPa.", "lab_check": "Against measured films, r²SCAN's densities of InGaZnO₄, In₂O₃ and Ga₂O₃ were 2.3% off and the peaks of six bond lengths 0.9% (root mean squares), within our bars of 5 and 2%. Ten measured gaps, of eight compositions from In:Ga:Zn 1:0:1 to Ga₂O₃, were compared with the nearest of ours. On average HSE06's were 21% too narrow, which misses our bar of 15%, r²SCAN's 56%, TASK's 25% and those of G₀W₀ on r²SCAN 6%, while HISS's were 8% too wide, DD-PBE0's 9% and DD-RSH-CAM's 34%. A measured gap is an extrapolated onset, which leaves out the tail states that set these. HSE06's changes with composition were off by 18% of the measured changes (0.14 eV), within our bar of 50%. With no bar set, for InGaZnO₄ and Ga₂O₃ the root of DD-PBE0's ε∞ was 3 to 5% under the refractive index at 620 to 980 nm, and that ε∞ with the ions' part was 1 and 10% over the static permittivity. The masses and edges weren't checked.", "cell": 2, "structure_in_r²SCAN": {"cube's_side_Å": 12.9819, "positions_Å": ["In 9.766 10.744 7.140", "In 1.400 1.840 7.704", "In 6.555 2.715 11.999", "In 7.451 5.153 9.844", "In 9.746 1.311 6.297", "In 11.428 9.228 1.251", "In 2.074 8.535 6.419", "In 3.912 11.025 1.458", "In 3.823 0.255 12.155", "In 0.123 8.200 11.450", "In 5.363 7.648 9.318", "In 12.708 6.281 7.546", "In 10.632 0.179 0.005", "In 4.454 6.181 4.496", "In 4.732 10.244 7.505", "In 3.174 4.846 7.768", "In 4.715 0.969 6.335", "In 2.162 7.592 9.216", "In 10.636 6.159 2.587", "In 0.763 11.290 12.109", "In 6.782 12.896 1.294", "In 10.251 10.027 10.957", "In 1.093 0.792 1.085", "In 11.071 0.172 8.993", "Ga 11.117 4.166 5.181", "Ga 2.735 12.696 9.278", "Ga 3.236 5.780 1.339", "Ga 8.621 4.745 0.315", "Ga 8.839 10.591 0.985", "Ga 4.990 8.281 1.805", "Ga 1.886 11.941 6.477", "Ga 1.531 1.186 4.357", "Ga 0.119 10.440 8.688", "Ga 5.875 3.920 2.203", "Ga 9.300 2.617 10.714", "Ga 2.021 2.693 10.735", "Ga 12.827 3.433 2.627", "Ga 9.761 12.870 3.210", "Ga 9.885 2.798 2.451", "Ga 1.341 4.308 5.156", "Ga 10.117 6.534 11.334", "Ga 7.150 8.804 5.540", "Ga 9.404 7.689 8.252", "Ga 11.441 3.140 8.247", "Ga 3.676 10.390 10.841", "Ga 3.986 9.776 4.386", "Ga 6.650 11.730 5.744", "Ga 0.362 6.065 1.046", "Ga 7.997 4.888 4.108", "Ga 12.840 5.209 10.657", "Ga 0.911 11.181 3.482", "Ga 8.299 12.745 11.113", "Ga 12.125 9.066 4.561", "Ga 2.867 3.208 0.530", "Ga 4.400 5.207 11.204", "Ga 7.986 7.841 2.252", "Ga 7.255 3.177 7.127", "Ga 4.191 1.215 2.924", "Ga 6.352 5.954 6.611", "Ga 7.173 1.634 4.113", "Zn 1.752 9.025 1.539", "Zn 3.660 8.026 12.060", "Zn 9.963 7.176 5.523", "Zn 7.277 7.588 12.168", "Zn 4.739 2.568 9.302", "Zn 12.043 12.071 5.744", "Zn 11.931 3.187 12.417", "Zn 6.405 10.375 12.040", "Zn 9.449 9.892 4.053", "Zn 7.574 9.849 9.594", "Zn 1.568 7.082 3.818", "Zn 5.713 12.525 9.310", "O 2.081 3.424 6.558", "O 4.121 11.236 9.235", "O 7.515 4.675 5.983", "O 8.554 12.723 12.963", "O 12.803 2.502 1.091", "O 5.725 2.253 3.075", "O 1.545 1.140 9.684", "O 4.887 12.672 2.187", "O 10.896 7.166 7.271", "O 7.808 1.472 10.760", "O 3.684 8.462 8.003", "O 7.957 0.345 3.035", "O 8.354 3.109 3.477", "O 2.474 10.322 3.042", "O 11.754 7.202 1.169", "O 10.591 0.100 4.852", "O 0.611 10.962 5.310", "O 10.433 2.040 12.080", "O 0.250 6.820 9.719", "O 2.797 1.864 1.922", "O 6.098 7.287 5.399", "O 0.565 6.300 12.201", "O 1.673 7.148 1.886", "O 8.816 6.443 12.650", "O 4.306 6.754 2.495", "O 10.348 2.154 9.333", "O 6.019 0.218 4.866", "O 3.879 6.295 12.639", "O 2.387 11.801 10.946", "O 8.068 3.567 8.678", "O 7.029 10.832 0.890", "O 3.722 6.121 9.634", "O 3.154 10.605 5.992", "O 8.551 8.031 6.599", "O 4.649 11.289 12.309", "O 3.294 8.093 4.778", "O 10.749 7.965 3.913", "O 7.051 11.636 10.373", "O 8.066 9.328 11.431", "O 11.136 5.014 11.385", "O 0.971 2.891 3.991", "O 2.254 12.030 0.611", "O 6.594 7.910 1.033", "O 6.396 9.224 8.297", "O 7.088 3.803 0.796", "O 5.048 9.769 2.885", "O 4.301 4.157 1.353", "O 11.003 8.149 11.416", "O 11.257 3.075 3.694", "O 10.094 4.207 1.286", "O 0.739 8.864 8.011", "O 9.107 6.633 9.727", "O 3.608 9.025 0.741", "O 10.907 10.221 5.407", "O 12.625 12.816 12.855", "O 0.863 0.489 5.935", "O 2.448 5.447 4.311", "O 5.802 12.228 7.349", "O 5.663 10.078 5.520", "O 0.421 3.523 11.137", "O 5.517 2.509 7.481", "O 12.403 4.563 8.732", "O 8.368 4.011 11.500", "O 10.487 10.753 0.000", "O 7.905 8.772 3.841", "O 8.494 6.086 2.552", "O 3.370 1.031 4.583", "O 2.264 8.901 10.918", "O 2.266 1.644 12.387", "O 9.723 11.166 2.597", "O 12.568 5.237 2.597", "O 5.002 9.032 10.970", "O 9.460 12.788 7.656", "O 12.668 4.979 5.728", "O 1.470 11.598 8.258", "O 1.813 6.439 7.357", "O 10.364 1.082 1.948", "O 10.054 12.204 10.615", "O 10.492 3.213 6.621", "O 11.747 11.427 7.837", "O 8.172 10.723 5.760", "O 5.639 1.135 12.932", "O 2.895 3.265 9.074", "O 6.173 5.014 3.621", "O 4.391 0.772 10.084", "O 12.561 10.284 10.486", "O 12.293 1.519 7.857", "O 1.764 4.621 1.153", "O 4.632 5.266 6.405", "O 3.054 0.353 7.412", "O 7.816 1.879 5.889", "O 6.166 6.454 11.009", "O 0.467 7.965 5.139", "O 0.378 9.498 0.188", "O 0.818 12.979 3.098", "O 9.863 5.401 4.618", "O 5.651 3.868 10.507", "O 9.306 8.827 1.408", "O 6.617 6.323 8.325", "O 9.503 9.532 8.878", "O 3.302 3.767 11.731", "O 12.609 9.930 2.926"], "greatest_shear_stress_from_being_held_cubic_GPa": 1.1}, "network_in_r²SCAN": {"percent_of_atoms_by_their_number_of_bonds": {"In": {"4": 4, "5": 38, "6": 58}, "Ga": {"4": 61, "5": 36, "6": 3}, "Zn": {"4": 75, "5": 25}, "O": {"2": 1, "3": 62, "4": 37}}, "bonds'_quartiles_Å": {"In–O": [2.106, 2.15, 2.229], "Ga–O": [1.844, 1.873, 1.926], "Zn–O": [1.961, 1.989, 2.049]}, "percent_of_linked_polyhedra_that_share": {"a corner": 81, "an edge": 19, "a face": 0}, "radius_of_a_cell's_widest_void_to_the_nuclei_Å": 2.5, "Bragg_strength": 0.15, "percent_of_crystal-like_atoms": 0, "mean_Bader_charges_e": {"In": 1.96, "Ga": 1.96, "Zn": 1.31, "O": -1.31}}, "edge_states_in_HSE06": {"highest_filled": {"atoms_that_it_is_spread_over": 4, "percent_on": {"In": 2, "Ga": 3, "Zn": 1, "O": 95}}, "lowest_empty": {"atoms_that_it_is_spread_over": 136, "percent_on": {"In": 24, "Ga": 17, "Zn": 7, "O": 52}}}, "warnings_on_these_values": ["permittivities: soft_polar_mode"], "values": {"gap, in eV": {"r²SCAN": 1.59, "TASK": 2.61, "HSE06": 2.67, "HISS": 3.64, "DD-PBE0": 3.68, "DD-RSH-CAM": 4.4, "G₀W₀ on r²SCAN": 3.1}, "valence edge against a reference at the O atoms, in eV": {"r²SCAN": -10.26, "TASK": -10.81, "HSE06": -11.05, "HISS": -12.11, "DD-PBE0": -11.7, "DD-RSH-CAM": -12.43}, "conduction edge against a reference at the O atoms, in eV": {"r²SCAN": -8.67, "TASK": -8.2, "HSE06": -8.38, "HISS": -8.47, "DD-PBE0": -8.01, "DD-RSH-CAM": -8.03}, "electron's effective mass, in m₀": {"r²SCAN": 0.25, "TASK": 0.31, "HSE06": 0.273}, "optical permittivity ε∞": {"r²SCAN": 3.93, "DD-PBE0": 3.56}, "ions' part of the static permittivity": {"r²SCAN": 8.9}, "density, in g/cm³": {"r²SCAN": 5.83}, "mean In–O bond, in Å": {"r²SCAN": 2.178}, "mean Ga–O bond, in Å": {"r²SCAN": 1.897}, "mean Zn–O bond, in Å": {"r²SCAN": 2.024}, "mean number of bonds of In": {"r²SCAN": 5.54}, "mean number of bonds of Ga": {"r²SCAN": 4.42}, "mean number of bonds of Zn": {"r²SCAN": 4.25}, "mean number of bonds of O": {"r²SCAN": 3.36}}, "ageing_in_r²SCAN": {"trials": 491, "of_which_lowered_the_cell": 6, "lower_forms_taken": 3, "each_cell's_fall_in_energy_eV": [1.17], "like_trials_afterwards_at_random_sites": 24, "falls_of_over_0.04_eV_in_those": []}, "note_on_the_runs": "A run of the ageing, or of its test, holds dozens to hundreds of relaxations, of which only the longest gives the steps and atoms below. A figure in a warning there is one run's.", "run_times": ["anneals by molecular dynamics, and relaxations with a learned potential, and not DFT, 7 runs (174 atoms): 126 to 1,108 s each on one shared H100.", "r²SCAN relaxation of the atoms and the volume, in our DFT code (174 atoms): 41 s on 16 vCPUs (AMD EPYC).", "r²SCAN relaxations that age the cell, in our DFT code, 2 runs (173 atoms): 504 to 1,213 s each on one H200.", "r²SCAN relaxation of the atoms and the volume, in our DFT code (174 atoms): 9 s on one H200.", "permittivities by perturbation theory, in r²SCAN and then DD-PBE0, in our DFT code (174 atoms): 173 s on one H200.", "single points in r²SCAN, TASK, HSE06, HISS, DD-PBE0, DD-RSH-CAM, with the search for lower states, in our DFT code (174 atoms): 209 s on one H200.", "G₀W₀ on r²SCAN, in our DFT code (174 atoms): 38 s on one H200.", "effective masses by perturbation theory, in r²SCAN, TASK and HSE06, in our DFT code (174 atoms): 23 s on one H200.", "r²SCAN relaxations that test the cell's ageing, in our DFT code (173 atoms): 111 s on one H200."]}